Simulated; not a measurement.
{"formula": "BaGa2O4", "space_group": "Ama2", "property": "band gap under pressure", "method": {"name": "r²SCAN, from cells of slightly less and more volume with the shape and atoms relaxed, at 0 K", "program": "dft", "known_error": "In our tests of r²SCAN on nine mostly stiff crystals without moments, the gap's dE/d ln V was on average 1.0 eV from the measured one and its dE/dP 7 meV per GPa, though a soft crystal's error per GPa can be many times that."}, "notes": ["The remaining notes are on the crystal's structure and ground state.", "The gap in r²SCAN is typically 20 to 30% too narrow, by our tests."], "structure": {"cell": {"a": 8.887, "b": 9.323, "c": 5.334}, "sites": [["Ba", "4b", 0.25, 0.0035, 0], ["Ga", "8c", 0.053, 0.3276, 0.0229], ["O", "4a", 0, 0, 0.6642], ["O", "4b", 0.25, 0.3007, 0.1188], ["O", "8c", 0.0398, 0.3248, 0.6795]], "relaxed_in": "r²SCAN", "starting_structure": "a calculated one from the Open Quantum Materials Database"}, "values": {"gap_slope_with_pressure_meV_per_GPa": 24.4, "gap_slope_with_log_volume_eV": -1.97, "least_direct_gap_slope_with_log_volume_eV": -1.97, "hydrostatic_bulk_modulus_GPa": 80.8}, "ground_state": {"method": "r²SCAN", "program": "dft", "energy_above_hull_meV_per_atom": 11, "band_gap_eV": 3.72, "magnetic_order": "none"}, "notes_on_the_results": {"notes": ["With 2% less and more volume (steps of 0.02 in ln V), and the shape and atoms relaxed, the pressure changes by +1.67 and −1.56 GPa, which is a bulk modulus of 80.8 GPa. Each 1% of volume changes a by 0.41%, b by 0.16% and c by 0.44%.", "The r²SCAN gap changes by +37 meV when squeezed and by −42 meV when stretched, so dE/d ln V is −1.97 eV and dE/dP is 24.4 meV per GPa.", "The gap stays direct, so the least direct gap has nearly the same slope.", "The remaining notes are on the crystal's structure and ground state.", "The crystal lies 11 meV per atom above another structure of this formula, one built by analogy with a form of BaFe₂O₄, in space group Cmc2_1."]}, "run_times": {"this_property": ["r²SCAN relaxation in a fixed cell, 8 runs (14 atoms, 180 k-points): from 13 s (2 steps) to 23 s (5 steps) on 16 vCPUs, summing to 2.4 min.", "r²SCAN single point with band energies, 3 runs (14 atoms, 48 k-points, bands at 42 k-points): 21 to 22 s each on 4 vCPUs (AMD EPYC), summing to 65 s.", "Together these used 42 vCPU-minutes."]}}